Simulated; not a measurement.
{"formula": "Y3Fe7Ga2", "space_group": "R-3m", "property": "orbital make-up of the electronic states", "method": {"name": "r²SCAN, with Löwdin's projections of the states", "program": "our DFT code", "known_error": "In our tests on 61 crystals, our DFT code and VASP agreed within 0.05 eV on a centre and 1 point on a share nine times in ten, but another choice of orbitals often changes a share by 10 to 60% of itself, and typically moves a centre by 0.1 eV, or by 0.3 for an early metal's d and 0.7 for a metal's p."}, "notes": ["Our DFT code projects the states on free atoms' orbitals, made orthogonal by Löwdin's method, and our own script averages over energy, so counts and shares are approximate.", "A shell's centre is the mean energy of the middle 80% of its filled states, over all its element's atoms, and its marks are the means around their 10% and 90% points. Its count includes its share of the bonds, so a formally empty shell has one too.", "Energies are from the Fermi level, and states are counted down to −12 eV, or −17 for Y 4d, Ga 4s and Ga 4p. A shell may have gaps between its marks, so its centre is a mean and needn't be a level. Weight in a distant band can pull a mark far out, and the centre too.", "Densities of states are of both spins, and are converged to about 5%, except beside narrow peaks and in dips. Those at the Fermi level are averaged over about 0.1 eV, so beside a steep edge they take in its tail.", "The rest of the states lies in shells that aren't named, such as most elements' outer s, or in no orbital, as between the atoms. Most metals' empty p shells aren't projected on, so their neighbours' counts and shares take in part of that weight.", "The d shell of Y is wide enough to take in part of the neighbours' states, so its weight in the filled states and at the Fermi level can be too high.", "The remaining notes are on the crystal's structure and ground state.", "r²SCAN puts the magnetic metals Cr, Fe and Co too low in energy beside many of their compounds, so one that has been made can seem unstable, most of all where that element is among its competing phases.", "r²SCAN can give a metal moments that are too large, or that the real one lacks, and can choose the wrong order."], "values": {"filled_shells": {"Y 4d": {"electrons_per_atom": 2.3, "centre_eV": -1.83, "lower_mark_eV": -4.6, "upper_mark_eV": -0.3}, "Fe 3d": {"electrons_per_atom": 6.7, "centre_eV": -2.27, "lower_mark_eV": -3.8, "upper_mark_eV": -0.6}, "Ga 4s": {"electrons_per_atom": 1.2, "centre_eV": -6.74, "lower_mark_eV": -9.0, "upper_mark_eV": -2.1}, "Ga 4p": {"electrons_per_atom": 2.6, "centre_eV": -3.0, "lower_mark_eV": -6.4, "upper_mark_eV": -0.6}}, "states_at_the_fermi_level_per_eV_per_atom": 0.59, "mean_states_per_eV_per_atom_in_ranges_from_the_fermi_level": {"−1.5 to 0 eV": 1.19, "−0.3 to 0 eV": 0.86, "0 to 0.3 eV": 0.46, "0 to 1.5 eV": 0.63}, "shares_at_the_fermi_level_percent": {"Fe 3d": 60, "Y 4d": 15, "Ga 4p": 9, "Ga 4s": 1, "the rest": 15}, "states_at_the_fermi_level_per_eV_per_atom_of_its_element": {"Y 4d": 0.35, "Fe 3d": 0.6, "Ga 4s": 0.038, "Ga 4p": 0.33}}, "structure": {"cell": {"a": 5.232, "c": 24.616}, "sites": [["Y", "3a", 0, 0, 0], ["Y", "6c", 0, 0, 0.1411], ["Fe", "3b", 0, 0, 0.5], ["Fe", "18h", 0.1695, 0.8305, 0.2505], ["Ga", "6c", 0, 0, 0.3318]], "relaxed_in": "r²SCAN", "starting_structure": "a guess, made by putting other elements into a known structure and scaling its cell"}, "ground_state": {"method": "r²SCAN", "program": "our DFT code", "energy_above_hull_meV_per_atom": 121, "magnetic_order": "ferromagnetic"}, "notes_on_the_results": {"notes": ["Within 1.5 eV of the Fermi level the density of states, per eV and atom and averaged over about 0.1 eV, is highest (1.77) at −0.70 eV. It stays above half of that from −1.38 to −0.18 eV. Within 1.5 eV of the Fermi level it is lowest (0.37) at +0.45 eV."]}, "run_times": {"this_property": ["Our DFT code, r²SCAN single point with density of states (12 atoms, 8×8×8 k-mesh, 15×15×15 k-mesh for the density of states, spin-polarised): 93 s on 16 vCPUs (AMD EPYC)."]}}